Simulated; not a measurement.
{"formula": "SiC", "space_group": "P6_3mc", "property": "point defect", "of": {"defect": "C on Si's site", "site": ["Si", "2b", "1/3", "2/3", 0.8333]}, "method": {"name": "HSE06 supercell at one k-point, with the atoms relaxed from where r²SCAN left them after a search in PBEsol, and corrected for its size, with r²SCAN's changes of energy in a larger supercell of 228 atoms", "program": "VASP 6.6.1, with our DFT code for the band gap and the permittivities, and pydefect 0.10.1 for the correction", "known_error": "This sort of defect wasn't checked systematically, but donors' levels deeper than 0.1 eV were 0.3 eV from measured ones on average, and anion vacancies' 0.5 eV; those tests had no larger supercell and no relaxation in the hybrid."}, "notes": ["An electron that might trap itself beside it wasn't sought. Only the nearest neighbours are listed, so longer bonds may be left out. An element's sites are numbered in the order in which the structure lists them.", "The remaining notes are on the crystal's structure and ground state.", "The gap in r²SCAN is typically 20 to 30% too narrow, by our tests."], "caution": "Some of these results are doubtful; see the notes after them.", "structure": {"cell": {"a": 3.078, "c": 15.106}, "sites": [["Si", "2a", 0, 0, 0], ["Si", "2b", "1/3", "2/3", 0.1668], ["Si", "2b", "1/3", "2/3", 0.8333], ["C", "2a", 0, 0, 0.3746], ["C", "2b", "1/3", "2/3", 0.0418], ["C", "2b", "1/3", "2/3", 0.7083]], "relaxed_in": "r²SCAN", "starting_structure": "a measured one from the Crystallography Open Database"}, "values": {"host_band_gap_eV": 2.92, "stable_charges": [0], "transition_levels": []}, "ground_state": {"method": "r²SCAN", "program": "our DFT code", "energy_above_hull_meV_per_atom": 0, "magnetic_order": "none"}, "notes_on_the_results": {"notes": ["Charges from +2 to −2 were calculated, in a supercell of 108 atoms whose images lie 9.2 Å apart. There, at one mean-value k-point, away from Γ, VASP relaxed 52 defect structures with PBEsol, and then, with r²SCAN, the best at each charge that the defect held. A relaxation stops, often at its first step in the second functional, once it is predicted to gain under 4 meV more in the first or 8 meV in the second, and that gain is counted. One that runs out of steps may have up to 50 meV left. The size correction (after Kumagai and Oba) uses a static permittivity of 9.8 to 10.2 by axis. Each of three sites of Si had its own search through the charges. The numbers here are for the site Si3, on which the defect costs least in r²SCAN, to within 0.1 eV, in mid-gap.", "VASP then relaxed the perfect cell and three of the defect's structures in HSE06, on the same lattice. The perfect cell's atoms hardly moved. The valence-band top is the perfect cell's highest level, moved by r²SCAN's step from its k-point to the true top, and the gap of 2.9 eV is HSE06's by our DFT code.", "With r²SCAN, VASP also relaxed the states that are stable or nearly so in a larger supercell, of 228 atoms whose images lie 13.4 Å apart, and corrected them likewise. That changed their energies by −0.24 eV at +1 and −0.12 eV at 0. HSE06 wasn't run in that cell, and its energies at those charges are given the same changes.", "The defect is neutral at every Fermi level, with no level found in the gap. No positive state was found to be stable in the gap (though the crossing (+1/0) lies only 0.01 eV inside the valence band). No negative state was found to be stable in the gap.", "Counting from the valence-band top, the study from r²SCAN's energies, in the same gap, has no level in the gap.", "At a charge of 0, it has 4 C at 1.68 Å, where Si had 4 C at 1.89 Å.", "The defect's own relaxation in HSE06 gained 0.02 eV at +1, 0.00 eV at 0 and 0.01 eV at −2.", "The levels on the other sites are only for information, and are from r²SCAN's energies in the first supercell, counted from HSE06's valence-band top. On Si2 it costs 0.02 eV more in mid-gap, and has no level in the gap. On Si1 it costs 0.04 eV more in mid-gap, and has no level in the gap.", "HSE06 often makes so wide a gap too narrow, by a few tenths of an eV or, in the widest, by over 2 eV, so levels may lie further from one edge or both than is given, and one just inside the true gap may be missed.", "The remaining notes are on the crystal's structure and ground state.", "One structure of this formula that might lie lower, SiC (a second form in space group R3m, with 98 atoms in its primitive cell), went uncalculated, so the energy above the hull may be too low."]}, "run_times": {"this_property": ["Our DFT code, r²SCAN single point (12 atoms, 128 k-points): 3 s on 4 vCPUs (AMD EPYC).", "Our DFT code, HSE06 single point (12 atoms, 128 k-points): 12 s on 16 vCPUs (AMD EPYC).", "Our DFT code, r²SCAN single point with band energies (12 atoms, 200 k-points, bands at 4 k-points): 6 s on 4 vCPUs (AMD EPYC).", "Our DFT code, r²SCAN DFPT Γ-point phonons, permittivity and Born charges with their ground state (12 atoms, 128 k-points, 128-point k-mesh for the density and further k-points of its own for the field's response): 23 s on 16 vCPUs (AMD EPYC).", "pydefect, finite-size charge corrections, 67 runs: 2 to 5 s each on 4 vCPUs, summing to 4.0 min.", "Its runs, timed or not, include those on the perfect crystal, and the semilocal search for the defect's structures."]}}